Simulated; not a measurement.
{"formula": "Y5MgRu4", "space_group": "P4/mmm", "property": "orbital make-up of the electronic states", "method": {"name": "r²SCAN, with Löwdin's projections of the states", "program": "our DFT code", "known_error": "In our tests on 61 crystals, our DFT code and VASP agreed within 0.05 eV on a centre and 1 point on a share nine times in ten, but another choice of orbitals often changes a share by 10 to 60% of itself, and typically moves a centre by 0.1 eV, or by 0.3 for an early metal's d and 0.7 for a metal's p."}, "notes": ["Our DFT code projects the states on free atoms' orbitals, made orthogonal by Löwdin's method, and our own script averages over energy, so counts and shares are approximate.", "A shell's centre is the mean energy of the middle 80% of its filled states, over all its element's atoms, and its marks are the means around their 10% and 90% points. Its count includes its share of the bonds, so a formally empty shell has one too.", "Energies are from the Fermi level, and states are counted down to −12 eV, or −17 for Y 4d. A shell may have gaps between its marks, so its centre is a mean and needn't be a level. Weight in a distant band can pull a mark far out, and the centre too.", "Densities of states are of both spins, and are converged to about 5%, except beside narrow peaks and in dips. Those at the Fermi level are averaged over about 0.1 eV, so beside a steep edge they take in its tail.", "The rest of the states lies in shells that aren't named, such as most elements' outer s, or in no orbital, as between the atoms. Most metals' empty p shells aren't projected on, so their neighbours' counts and shares take in part of that weight.", "The d shell of Y is wide enough to take in part of the neighbours' states, so its weight in the filled states and at the Fermi level can be too high."], "structure": {"cell": {"a": 3.416, "c": 18.303}, "sites": [["Y", "1a", 0, 0, 0], ["Y", "2g", 0, 0, 0.1837], ["Y", "2g", 0, 0, 0.3656], ["Mg", "1d", 0.5, 0.5, 0.5], ["Ru", "2h", 0.5, 0.5, 0.0929], ["Ru", "2h", 0.5, 0.5, 0.281]], "relaxed_in": "r²SCAN", "starting_structure": "a calculated one from the Alexandria database"}, "values": {"filled_shells": {"Y 4d": {"electrons_per_atom": 2.1, "centre_eV": -1.79, "lower_mark_eV": -3.0, "upper_mark_eV": -0.5}, "Ru 4d": {"electrons_per_atom": 7.5, "centre_eV": -1.55, "lower_mark_eV": -2.7, "upper_mark_eV": -0.6}}, "states_at_the_fermi_level_per_eV_per_atom": 0.57, "mean_states_per_eV_per_atom_in_ranges_from_the_fermi_level": {"−1.5 to 0 eV": 1.35, "−0.3 to 0 eV": 0.56, "0 to 0.3 eV": 0.59, "0 to 1.5 eV": 0.51}, "shares_at_the_fermi_level_percent": {"Y 4d": 40, "Ru 4d": 32, "the rest": 28}, "states_at_the_fermi_level_per_eV_per_atom_of_its_element": {"Y 4d": 0.46, "Ru 4d": 0.46}}, "ground_state": {"method": "r²SCAN", "program": "our DFT code", "energy_above_hull_meV_per_atom": 13, "magnetic_order": "none"}, "notes_on_the_results": {"notes": ["Within 1.5 eV of the Fermi level the density of states, per eV and atom and averaged over about 0.1 eV, is highest (2.19) at the lower end of that range. Within 1.5 eV of the Fermi level it is lowest (0.30) at +0.85 eV."]}, "run_times": {"this_property": ["Our DFT code, r²SCAN single point with density of states (10 atoms, 300 k-points, 1,444-point k-mesh for the density of states): 22 s on 16 vCPUs (AMD EPYC)."]}}